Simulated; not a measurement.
{"formula": "Ba2Cu3Ge5", "space_group": "Ibam", "property": "electric field gradients and quadrupole couplings", "method": {"name": "r²SCAN", "program": "dft", "known_error": "In our tests on 74 crystals, 83 quadrupole couplings of various elements lay typically 10% from the measured ones, and within 25% four times in five, though small ones can be far off."}, "notes": ["The gradients are for atoms at rest. Vzz is the tensor's principal value of largest size. A coupling is the size of eQVzz/h, for the isotope's tabulated quadrupole moment Q (Stone, IAEA, INDC(NDS)-0833, 2021). A site's number counts its element's sites in the structure's order."], "caution": "Some of these results are doubtful; see the notes after them.", "structure": {"cell": {"a": 10.431, "b": 12.573, "c": 6.232}, "sites": [["Ba", "8j", 0.2473, 0.375, 0], ["Cu", "4a", 0, 0, 0.25], ["Cu", "8j", 0.1186, 0.6281, 0], ["Ge", "4b", 0.5, 0, 0.25], ["Ge", "8g", 0, 0.2475, 0.25], ["Ge", "8j", 0.1319, 0.1187, 0]], "relaxed_in": "r²SCAN", "starting_structure": "a calculated one from the Alexandria database"}, "values": {"sites": {"Ba": {"Vzz_1e21_V_per_m2": 3.56, "asymmetry": 0.35, "isotope": "137Ba", "quadrupole_coupling_size_MHz": 20.3, "highest_NQR_line_MHz": 10.4}, "Cu1": {"Vzz_1e21_V_per_m2": -0.57, "asymmetry": 0.04, "Vzz_axis": "along c", "isotope": "63Cu", "quadrupole_coupling_size_MHz": 3.05, "highest_NQR_line_MHz": 1.52}, "Cu2": {"Vzz_1e21_V_per_m2": 0.84, "asymmetry": 0.72, "Vzz_axis": "along c", "isotope": "63Cu", "quadrupole_coupling_size_MHz": 4.47, "highest_NQR_line_MHz": 2.42}, "Ge1": {"Vzz_1e21_V_per_m2": -14.7, "asymmetry": 0.13, "isotope": "73Ge", "quadrupole_coupling_size_MHz": 69.6, "highest_NQR_line_MHz": 11.6}, "Ge2": {"Vzz_1e21_V_per_m2": -10.3, "asymmetry": 0.19, "isotope": "73Ge", "quadrupole_coupling_size_MHz": 48.8, "highest_NQR_line_MHz": 8.12}, "Ge3": {"Vzz_1e21_V_per_m2": -6.39, "asymmetry": 0.29, "isotope": "73Ge", "quadrupole_coupling_size_MHz": 30.3, "highest_NQR_line_MHz": 5.01}}}, "ground_state": {"method": "r²SCAN", "program": "dft", "energy_above_hull_meV_per_atom": 51, "magnetic_order": "none"}, "notes_on_the_results": {"notes": ["At Cu1, a coarser mesh of k-points changes the gradient by 16%.", "At Cu2, a coarser mesh of k-points changes the gradient by 9%.", "By Löwdin's projections, Cu1's d orbitals hold 9.73 electrons, and dxy + dx²−y² − (dxz + dyz)/2 − dz² is 0.00, with z along the axis of Vzz; Cu2's d orbitals hold 9.69 electrons, and dxy + dx²−y² − (dxz + dyz)/2 − dz² is +0.01, with z along the axis of Vzz. These counts move charge from anions to cations, so they compare only between sites with like neighbours, and to about 0.03 electron. A positive imbalance makes Vzz more positive, but uneven p orbitals, which aren't counted, often outweigh it.", "At Ba, Ge1, Ge2 and Ge3, a coarser mesh of k-points may change the gradient by up to a quarter, or by 0.04 × 10²¹ V/m² where it is small."]}, "run_times": {"this_property": ["r²SCAN single point with electric field gradients, 2 runs (20 atoms): 29 s (540 k-points) and 50 s (256 k-points) on 16 vCPUs.", "r²SCAN single point (20 atoms, 256 k-points): 38 s on 16 vCPUs (Intel Xeon).", "Together these used 31 vCPU-minutes."]}}